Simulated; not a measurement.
{"formula": "Sr3Pd2Al", "space_group": "P2_1/c", "property": "electric field gradients and quadrupole couplings", "method": {"name": "r²SCAN", "program": "our DFT code", "known_error": "In our tests on 74 crystals, 83 quadrupole couplings of various elements lay typically 10% from the measured ones, and within 25% four times in five, though small ones can be far off."}, "notes": ["The gradients are for atoms at rest. Vzz is the tensor's principal value of largest size. A coupling is the size of eQVzz/h, for the isotope's tabulated quadrupole moment Q (Stone, IAEA, INDC(NDS)-0833, 2021). A site's number counts its element's sites in the structure's order."], "caution": "Some of these results are doubtful; see the notes after them.", "values": {"sites": {"Sr1": {"Vzz_1e21_V_per_m2": 4.08, "asymmetry": 0.88, "isotope": "87Sr", "quadrupole_coupling_size_MHz": 30.1, "highest_NQR_line_MHz": 4.68}, "Sr2": {"Vzz_1e21_V_per_m2": 2.33, "asymmetry": 0.98, "isotope": "87Sr", "quadrupole_coupling_size_MHz": 17.2, "highest_NQR_line_MHz": 2.63}, "Sr3": {"Vzz_1e21_V_per_m2": 4.34, "asymmetry": 0.81, "isotope": "87Sr", "quadrupole_coupling_size_MHz": 32.0, "highest_NQR_line_MHz": 5.03}, "Pd1": {"Vzz_1e21_V_per_m2": -7.19, "asymmetry": 0.37, "isotope": "105Pd", "quadrupole_coupling_size_MHz": 115, "highest_NQR_line_MHz": 33.5}, "Pd2": {"Vzz_1e21_V_per_m2": 4.76, "asymmetry": 0.59, "isotope": "105Pd", "quadrupole_coupling_size_MHz": 76.0, "highest_NQR_line_MHz": 21.5}, "Al": {"Vzz_1e21_V_per_m2": 2.17, "asymmetry": 0.15, "Vzz_axis": "at 76° to its shortest bond (to Pd)", "isotope": "27Al", "quadrupole_coupling_size_MHz": 7.7, "highest_NQR_line_MHz": 2.3}}}, "structure": {"cell": {"a": 9.626, "b": 7.595, "c": 10.41, "beta": 114.95}, "sites": [["Sr", "4e", 0.0777, 0.1596, 0.4096], ["Sr", "4e", 0.2669, 0.5316, 0.6847], ["Sr", "4e", 0.3301, 0.0185, 0.82], ["Pd", "4e", 0.1301, 0.7383, 0.9143], ["Pd", "4e", 0.4306, 0.2029, 0.5843], ["Al", "4e", 0.398, 0.6254, 0.0358]], "relaxed_in": "r²SCAN", "starting_structure": "a calculated one from the Alexandria database"}, "ground_state": {"method": "r²SCAN", "program": "our DFT code", "energy_above_hull_meV_per_atom": 70, "magnetic_order": "none"}, "notes_on_the_results": {"notes": ["Among the atoms of Al, Vzz lies along 2 different directions.", "By Löwdin's projections, Al's p orbital along the axis of Vzz holds 0.69 electrons, and the two across it 0.74 each on average. These counts move charge from anions to cations, so they compare only between sites with like neighbours, and to about 0.03 electron. In our tests an imbalance of under 0.2 electron followed the gradient poorly.", "The gradient at Pd1 and Pd2 is what is left of large parts that cancel. In our repeats of gradients over 0.3 × 10²¹ V/m² that passed our other checks, our DFT code's and VASP's sizes differed by over a quarter at 3 of 36 sites of Pd and 12 of 55 of Pt.", "At Sr1, Sr2, Sr3, Pd1 and Pd2, a coarser mesh of k-points may change the gradient by up to a quarter, or by 0.04 × 10²¹ V/m² where it is small.", "Where the asymmetry is near 1, Vzz's sign and axis say little."]}, "run_times": {"this_property": ["Our DFT code, r²SCAN single point with electric field gradients, 2 runs (24 atoms): 47 s (150 k-points) and 75 s (294 k-points) on 16 vCPUs (Intel Xeon).", "Our DFT code, r²SCAN single point (24 atoms, 150 k-points): 79 s on 16 vCPUs (Intel Xeon).", "Together these used 54 vCPU-minutes."]}}